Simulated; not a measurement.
{"formula": "In2TeS2", "space_group": "I4_1md", "property": "vacancy", "of": {"defect": "In vacancy", "charge": 0}, "method": {"name": "r²SCAN+rVV10 supercell, relaxed in a fixed cell", "program": "dft", "known_error": "In 25 pure metals the vacancy's energy was 0.3 eV from the measured one on average and up to 1.1 eV off, and five vacancies other than O's in compounds with a gap were 0.2 to 1.1 eV too low; no alloy or metallic compound was checked, and of magnetic compounds only two oxides, whose O vacancies were 0.3 and 0.9 eV too high."}, "notes": ["It is in a supercell of 60 atoms that repeats every 13.1 Å.", "In the compound the chemical potential of In is at most its element's, and wherever it is lower, the vacancy costs less by as much.", "Only the neutral defect was calculated, though in a crystal with a gap a charged one may cost less.", "The values leave out spin–orbit coupling.", "The remaining notes are on the crystal's structure and ground state.", "The gap in r²SCAN+rVV10 is typically 20 to 30% too narrow, by our tests."], "values": {"formation_energy_with_its_atom_put_in_its_element_eV": 3.53, "the_same_with_no_atom_moved_eV": 5.25, "element_as": "fcc In (space group Fm-3m)", "change_of_net_moment_muB": 1.0}, "structure": {"cell": {"a": 7.53, "c": 10.926}, "sites": [["In", "8b", 0, 0.2286, 0], ["Te", "4a", 0, 0, 0.5843], ["S", "8b", 0, 0.2555, 0.2255]], "relaxed_in": "r²SCAN+rVV10", "starting_structure": "a calculated one, made by putting other elements into a structure from the Materials Project or the Crystallography Open Database and relaxing it with the learned potential PET-OMat"}, "ground_state": {"method": "r²SCAN+rVV10", "program": "dft", "energy_above_hull_meV_per_atom": 35, "magnetic_order": "none"}, "notes_on_the_results": {"notes": ["Relaxing moves the nearest atoms: 3 S by between 0.54 Å inwards and 0.03 Å outwards; 1 Te by 1.48 Å inwards. The distances that shorten by 0.4 Å or more, to under 3.6 Å, are 1 S–Te from 4.65 to 2.42 Å and 2 S–Te from 4.47 to 3.43 Å.", "The crystal's gap in r²SCAN+rVV10 is 2.01 eV, and the vacancy leaves 1.0 empty states in it, about 0.4 eV above the valence band.", "A learned potential (PET-OMat) gave DFT its first guess. It also pushed the atoms around this vacancy to look for other minima, and the lowest that it reached in that way led DFT to a higher form. Seven further starting structures for DFT had a new bond between two of the vacancy's anions, or one anion moved into the empty site. Those gave no clearly lower form. Also relaxed: the same site from a pushed guess, 0.21 eV higher (its largest move is In's 1.75 Å and its shortest new contact is In–S at 2.56 Å); the same site from the undistorted crystal, 0.49 eV higher (its largest move is Te's 1.17 Å and its shortest new contact is Te–Te at 2.78 Å); the same site from a starting structure with bonded anions, 0.57 eV higher (its largest move is S's 0.94 Å, its shortest new contact is S–S at 2.13 Å and its highest filled level lies about 0.3 eV above the valence band); the same site from a starting structure with bonded anions, 0.74 eV higher; the same site from a starting structure with an anion in the empty site, 1.11 eV higher."]}, "run_times": {"this_property": ["The learned potential PET-OMat, relaxations of a supercell with a vacancy (59 atoms, 1 defect position): 69 s on 16 vCPUs (AMD EPYC).", "r²SCAN+rVV10 relaxation in a fixed cell, 21 runs (8 k-points): from 56 s (60 atoms, 5 steps) to 4.2 min (59 atoms, 23 steps) on 16 vCPUs (AMD EPYC), summing to 41 min.", "r²SCAN+rVV10 single point, 22 runs (59 atoms, 8 k-points, spin-polarised): 53 s to 1.8 min each on 16 vCPUs (AMD EPYC), summing to 25 min.", "r²SCAN+rVV10 single point, 2 runs (10 atoms, 48 k-points): 15 to 16 s each on 4 vCPUs (AMD EPYC).", "Together these used 18 vCPU-hours.", "Its runs, timed or not, include those on the perfect crystal, but not any shared ones behind its element's energy."]}}